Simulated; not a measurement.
{"formula": "CaPt2Zn3", "space_group": "P6/mmm", "property": "Bader charges", "method": {"name": "r²SCAN, with Bader's analysis of the density", "program": "our DFT code", "known_error": "In our tests on over 100 crystals, our DFT code's and VASP's mean charges of an element differed by 0.01 e in the median, and by about 0.3 e at most, in perchlorates, where our DFT code's match a calculation with all the electrons."}, "notes": ["A Bader charge is not an oxidation state: in a salt it's usually smaller, and in an alloy it also counts how the atoms share the space.", "Our own script averages the atoms' charges, and gives any maximum of the density on a bond between two like atoms of a non-metal or metalloid to those atoms.", "Electrons between the atoms, as in an electride, count as an atom's unless the density has a maximum there.", "The values leave out spin–orbit coupling."], "caution": "The crystal's structure or ground state is in some doubt; see the notes after the results.", "values": {"mean_charges_e": {"Ca": 1.42, "Pt": -1.08, "Zn": 0.25}, "mean_basin_volumes_Å3": {"Ca": 13.9, "Pt": 22.7, "Zn": 15.0}}, "structure": {"cell": {"a": 5.384, "c": 4.148}, "sites": [["Ca", "1a", 0, 0, 0], ["Pt", "2c", "1/3", "2/3", 0], ["Zn", "3g", 0.5, 0, 0.5]], "relaxed_in": "r²SCAN", "starting_structure": "a calculated one from the Open Quantum Materials Database"}, "ground_state": {"method": "r²SCAN", "program": "our DFT code", "energy_above_hull_meV_per_atom": 24, "magnetic_order": "none"}, "notes_on_the_results": {"notes": ["The remaining notes are on the crystal's structure and ground state.", "The crystal lies 24 meV per atom above another structure of this formula, one built by analogy with a form of CaNi₂Zn₃, in space group P6/mmm too but with its atoms arranged differently."]}, "run_times": {"this_property": ["Our DFT code, r²SCAN single point with Bader charges (6 atoms, 972 k-points): 18 s on 4 vCPUs (Intel Xeon)."]}}